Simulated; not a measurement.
{"formula": "K2Sr2PuO6", "space_group": "C2/m", "property": "magnetic ground state among collinear orders", "method": {"name": "r²SCAN", "program": "dft", "known_error": "On compounds of Ce, Yb and the actinides in our tests, it told rightly whether a magnet has a net moment or is an antiferromagnet in 29 of 41, and gave moments to 30 of 43 that have no magnetic order."}, "notes": ["The moments are spins alone, and a site's is that within a sphere whose radius is about 0.4 of its atom's shortest bond.", "A label such as O1 counts that element's sites, in the structure's order.", "The values with spin–orbit coupling rest on a further run, with no atom moved and the spins started along c. All the others leave it out. A small change in an actinide's spin doesn't show that the coupling matters little.", "A partly filled 5f shell has several states in r²SCAN, and a calculation can end in one that is up to 0.1 eV per atom above the lowest, with another gap and another ranking of the magnetic orders.", "The moments on plutonium are the spins alone, without the orbital moment, which opposes the spin and is usually as large or larger. The real moments on plutonium, and their order, may be quite different, or they may vanish.", "r²SCAN puts the filled 5f levels of plutonium too high and the empty ones too low, so the real gap may be much wider than r²SCAN's, as it was by 1.5 to 2 eV in our tests of three dioxides."], "caution": "Some of these results are doubtful; see the notes after them.", "structure": {"cell": {"a": 6.307, "b": 10.589, "c": 6.54, "beta": 107.57}, "sites": [["K", "4g", 0, 0.1679, 0], ["Sr", "4h", 0, 0.3368, 0.5], ["Pu", "2c", 0, 0, 0.5], ["O", "4i", 0.2131, 0, 0.3169], ["O", "8j", 0.1964, 0.1458, 0.6795]], "relaxed_in": "r²SCAN", "starting_structure": "a calculated one from the Alexandria database"}, "values": {"magnetic_order": "ferromagnetic", "kind_of_order_is_decided_in_this_method": false, "net_moment_μB_per_formula_unit": 2.0, "magnetisation_T": 0.11, "site_moments_μB": {"Pu": 2.07, "O1": -0.09, "O2": -0.06}, "with_spin_orbit": {"sizes_of_spin_moments_μB": {"Pu": 1.87}, "net_spin_moment_μB_per_formula_unit": 1.87}, "without_it_on_the_same_k_points": {"sizes_of_spin_moments_μB": {"Pu": 2.07}, "net_spin_moment_μB_per_formula_unit": 2.0}, "list_of_orders": [{"order": "parallel spins", "energy_meV_per_magnetic_atom": 0}, {"order": "spins opposed in none of the Pu–Pu pairs at 6.16 Å and all at 6.54 Å", "energy_meV_per_magnetic_atom": 0.1}, {"order": "spins opposed in half of the Pu–Pu pairs at 6.16 Å and none at 6.54 Å", "energy_meV_per_magnetic_atom": 0.6}, {"order": "spins opposed in half of the Pu–Pu pairs at 6.16 Å and all at 6.54 Å", "energy_meV_per_magnetic_atom": 0.7}, {"order": "spins opposed in all of the Pu–Pu pairs at 6.16 Å and none at 6.54 Å", "energy_meV_per_magnetic_atom": 1.1}]}, "ground_state": {"method": "r²SCAN", "program": "dft", "energy_above_hull_meV_per_atom": 47}, "notes_on_the_results": {"notes": ["By their coarse meshes of k-points, the list's energies can be several meV off.", "The magnetic order is undecided, since the lowest states are too close to rank with confidence. One of them has opposed spins and no net moment, and the values are for another.", "This is the lowest state found from seven collinear starts. The list's distances and energies, per Pu, are from rougher runs with fewer k-points, on the structure relaxed from parallel spins. With the full k-points, and relaxed only where that promised a gain, the best other state lies 0.1 meV per Pu higher. In the rougher runs, an opposed order at +0.7 meV per Pu has a gap in r²SCAN that is 0.10 eV wider than parallel spins'. The list leaves out further states, from +1.1 up."]}}